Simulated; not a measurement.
{"formula": "Sr3SbO6", "space_group": "R-3", "property": "orbital make-up of the electronic states", "method": {"name": "r²SCAN, with Löwdin's projections of the states", "program": "our DFT code", "known_error": "In our tests on 61 crystals, our DFT code and VASP agreed within 0.05 eV on a centre and 1 point on a share nine times in ten, but another choice of orbitals often changes a share by 10 to 60% of itself, and typically moves a centre by 0.1 eV, or by 0.3 for an early metal's d and 0.7 for a metal's p."}, "notes": ["Our DFT code projects the states on free atoms' orbitals, made orthogonal by Löwdin's method, and our own script averages over energy, so counts and shares are approximate.", "A shell's centre is the mean energy of the middle 80% of its filled states, over all its element's atoms, and its marks are the means around their 10% and 90% points. Its count includes its share of the bonds, so a formally empty shell has one too.", "What a shell has below the lowest energy that is counted, as in the 2s bands of N, O and F, is left out, so its count can be short.", "Energies are from the Fermi level, and states are counted down to −12 eV, or −17 for Sb 5s. A shell may have gaps between its marks, so its centre is a mean and needn't be a level. Weight in a distant band can pull a mark far out, and the centre too.", "Densities of states are of both spins, and are converged to about 5%, except beside narrow peaks and in dips. Those at the Fermi level are averaged over about 0.1 eV, so beside a steep edge they take in its tail.", "The rest of the states lies in shells that aren't named, such as most elements' outer s, or in no orbital, as between the atoms. Most metals' empty p shells aren't projected on, so their neighbours' counts and shares take in part of that weight.", "The empty d shell of Sr is projected on for the shares, and not for the counts.", "The d shell of Sr is wide enough to take in part of the neighbours' states, so its weight at the Fermi level can be too high.", "These states are calculated without spin–orbit coupling, which would split Sb 5p.", "The remaining notes are on the crystal's structure and ground state.", "r²SCAN can give a metal moments that are too large, or that the real one lacks, and can choose the wrong order."], "caution": "The crystal's structure or ground state is in some doubt; see the notes after the results.", "values": {"filled_shells": {"Sb 5s": {"electrons_per_atom": 0.7, "centre_eV": -6.84, "lower_mark_eV": -8.6, "upper_mark_eV": -6.7}, "Sb 5p": {"electrons_per_atom": 1.0, "centre_eV": -3.66, "lower_mark_eV": -3.8, "upper_mark_eV": -3.5}, "O 2p": {"electrons_per_atom": 5.1, "centre_eV": -1.47, "lower_mark_eV": -3.8, "upper_mark_eV": -0.4}}, "states_at_the_fermi_level_per_eV_per_atom": 0.71, "mean_states_per_eV_per_atom_in_ranges_from_the_fermi_level": {"−1.5 to 0 eV": 1.36, "−0.3 to 0 eV": 0.53, "0 to 0.3 eV": 0.33, "0 to 1.5 eV": 0.065}, "shares_at_the_fermi_level_percent": {"O 2p": 95, "Sr 4d": 3, "the rest": 2}, "states_at_the_fermi_level_per_eV_per_atom_of_its_element": {"Sr 4d": 0.07, "Sb 5s": 0.001, "Sb 5p": 0.002, "O 2p": 1.13}}, "structure": {"cell": {"a": 9.959, "c": 11.595}, "sites": [["Sr", "18f", 0.0371, 0.2683, 0.2079], ["Sb", "3a", 0, 0, 0], ["Sb", "3b", 0, 0, 0.5], ["O", "18f", 0.0251, 0.1725, 0.8978], ["O", "18f", 0.0275, 0.1815, 0.4072]], "relaxed_in": "r²SCAN", "starting_structure": "a calculated one from the Open Quantum Materials Database"}, "ground_state": {"method": "r²SCAN", "program": "our DFT code", "energy_above_hull_meV_per_atom": 84, "magnetic_order": "ferromagnetic"}, "notes_on_the_results": {"notes": ["Within 1.5 eV of the Fermi level the density of states, per eV and atom and averaged over about 0.1 eV, is highest (2.13) at −1.10 eV. It stays above half of that from −1.43 to −0.43 eV. Within 1.5 eV of the Fermi level it is lowest (0.000) at the upper end of that range.", "The remaining notes are on the crystal's structure and ground state.", "The crystal's carriers and moments are those of holes in its anions' p bands. A functional without exact exchange spreads such holes too far, and so can a hybrid on the same symmetric structure. A real crystal would probably trap them, on single anions or in bonds between two, and not be a magnetic metal."]}, "run_times": {"this_property": ["Our DFT code, r²SCAN single point with density of states, 2 runs (20 atoms, 5×5×5 k-mesh, 10×10×10 k-mesh for the density of states, spin-polarised): 76 to 86 s each on 16 vCPUs (AMD EPYC).", "Of these, the runs added for the analysis of the shells (methods run: r²SCAN) used 23 vCPU-minutes.", "Of these, the runs added for the analysis of the Fermi level (methods run: r²SCAN) used 20 vCPU-minutes.", "A calculation may also rest on runs that weren't added for it."]}}